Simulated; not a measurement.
{"property": "energy of a planar fault", "host": "BeO", "host_structure": "wurtzite", "fault": "inversion domain boundary of the type IDB* on (1 0 -1 0)", "condition": "+2% of biaxial strain", "series": ["The inversion domain boundary of the type IDB* on (1 0 -1 0) in wurtzite BeO, by biaxial strain"], "definition": "The energy is the excess over the perfect crystal, for each unit of the fault's area. The two elements change places across the boundary, and one side is shifted by c/2, so that as built no like atoms bond. The strain lies in the fault's plane, and the crystal is free along the normal.", "method": "r²SCAN, with plane waves and PAW, in a periodic cell of 104 atoms with no vacuum, and two boundaries in its 60 Å. Its structure was searched for in the unstrained neutral crystal. The learned potential PET-MAD relaxed 4 shaken starts, and 4 in cells doubled in the plane. r²SCAN relaxed the ideal structure, the potential's lowest and a shake of the best, with the atoms and the cell's third vector free. No atom was added or removed. The best was then shaken and relaxed again with the biaxial strain, so a quite different form that this favours would be missed. The plane waves faded out smoothly about a cutoff of 540 eV, with Gaussian smearing of 0.01 eV, and energies are taken to zero width. It was relaxed on 10×6×1 k-points, and its energy is on 17×10×1. The DFT code's search for lower electronic states ran on each final structure, and included magnetic ones. HSE06, PBEsol and LDA repeated it as single points on r²SCAN's structures, at 510, 510 and 510 eV. The structures were scaled by 1.000 for PBEsol and 0.990 for LDA, which brings the pure host to that functional's own volume. HSE06 took the coarser mesh, and its energies add r²SCAN's change from that to the finer one. TASK gave band edges alone. There is no spin–orbit coupling, and no vibration or temperature. Neighbours are listed out to 2.00 Å, or to 1.22 times the nearest one's distance if that is more.", "known_errors": "Boundaries of this sort haven't been checked against measurements. Cells half as long again moved 14 faults' energies by 1.2 mJ/m² (0.5%) on average, and at most by 9 (2.5%). A search with about three times the starts changed none of 19 boundaries drawn at random. The effect of strain or of carriers hasn't been checked against measurements.", "fault_energy_mJ_per_m2": {"r2SCAN": 140, "HSE06": 118, "PBEsol": 149, "LDA": 173}, "agreement": "The methods agree on the sign. They span 55, or 38% of their mean size.", "band_edges": {"about": "These are one-electron levels of the repeated cell, with no exciton. Each shift is from the perfect crystal's edge, aligned by the atoms' potentials midway between faults, and a narrowing over the gap means that the bands overlap. r²SCAN looked for the edges at the crystal's valleys and along lines of the plane's zone, and the other functionals took its best k-points, which are in the cell's first two reciprocal vectors. A share is a level's within 4 Å of a fault's middle, where 31% of the atoms lie. A level that the fault binds weakly or repels depends on the faults' spacing. A shift away from the gap comes from the repetition, and a lone fault has none. Against 12 measured falls of an exciton's energy at stacking faults, HSE06's narrowing had a median error of 23% (0.03 eV). It was within 15% for six of seven faults in 4H-SiC and 78% too large for the (4,1) fault, and 31 to 52% too small in GaN, ZnO and GaAs. Other boundaries' levels weren't checked. Cells half as long again moved five narrowings by 0.02 eV (14%) on average, and more than doubled 3C-SiC's, which is polar.", "HSE06": {"perfect_gap_eV": 9.136, "narrowing_eV": -0.003, "last_filled_level": {"shift_eV": -0.004, "share_near_a_fault": 0.34, "k_in_the_plane": [0.0, 0.0]}, "first_empty_level": {"shift_eV": -0.001, "share_near_a_fault": 0.32, "k_in_the_plane": [0.0, 0.0]}}, "r2SCAN": {"perfect_gap_eV": 8.126, "narrowing_eV": -0.001, "last_filled_level": {"shift_eV": -0.004, "share_near_a_fault": 0.33, "k_in_the_plane": [0.0, 0.0]}, "first_empty_level": {"shift_eV": -0.003, "share_near_a_fault": 0.32, "k_in_the_plane": [0.0, 0.0]}}, "TASK": {"perfect_gap_eV": 9.498, "narrowing_eV": -0.011, "last_filled_level": {"shift_eV": -0.007, "share_near_a_fault": 0.3, "k_in_the_plane": [0.0, 0.0]}, "first_empty_level": {"shift_eV": 0.004, "share_near_a_fault": 0.29, "k_in_the_plane": [0.0, 0.0]}}, "agreement_on_the_narrowing": "A method is within 0.01 of zero, so the sign is unsure. They span 0.01, or 200% of their mean size."}, "at_the_fault_r2SCAN": {"energy_for_each_cell_of_the_plane_meV": 106.6, "area_of_that_cell_ang2": 12.24, "on_the_coarser_mesh_mJ_per_m2": 140, "expansion_along_the_normal_ang": 0.015, "nearest_inequivalent_atoms": [{"element": "O", "height_ang": -5.41, "neighbours_ang": "1 Be at 1.646, 2 Be at 1.661, 1 Be at 1.680", "bader_charge_e": -1.76}, {"element": "Be", "height_ang": -5.4, "neighbours_ang": "1 O at 1.647, 2 O at 1.661, 1 O at 1.680", "bader_charge_e": 1.76}, {"element": "Be", "height_ang": -3.86, "neighbours_ang": "1 O at 1.646, 2 O at 1.659, 1 O at 1.683", "bader_charge_e": 1.76}, {"element": "O", "height_ang": -3.84, "neighbours_ang": "1 Be at 1.647, 2 Be at 1.660, 1 Be at 1.683", "bader_charge_e": -1.76}, {"element": "O", "height_ang": -3.1, "neighbours_ang": "3 Be at 1.658, 1 Be at 1.677", "bader_charge_e": -1.76}, {"element": "Be", "height_ang": -3.09, "neighbours_ang": "3 O at 1.659, 1 O at 1.677", "bader_charge_e": 1.76}, {"element": "Be", "height_ang": -1.54, "neighbours_ang": "2 O at 1.644, 1 O at 1.657, 1 O at 1.669", "bader_charge_e": 1.76}, {"element": "O", "height_ang": -1.53, "neighbours_ang": "2 Be at 1.646, 1 Be at 1.658, 1 Be at 1.669", "bader_charge_e": -1.76}, {"element": "O", "height_ang": -0.82, "neighbours_ang": "1 Be at 1.637, 2 Be at 1.644, 1 Be at 1.684", "bader_charge_e": -1.76}, {"element": "Be", "height_ang": -0.81, "neighbours_ang": "1 O at 1.637, 2 O at 1.646, 1 O at 1.684", "bader_charge_e": 1.76}]}, "perfect_crystal_r2SCAN": {"space_group": "P6_3mc (186)", "unstrained_cell_to_which_the_indices_refer": {"a_ang": 2.691, "b_ang": 2.691, "c_ang": 4.371, "alpha": 90.0, "beta": 90.0, "gamma": 120.0}, "bulk_modulus_at_fixed_shape_and_sites_GPa": 225, "unstrained_gap_eV": 8.56, "stress_xx_yy_zz_GPa_tension_positive": [9.1, 10.3, 0.0], "atoms": [{"element": "Be", "neighbours_ang": "1 O at 1.645, 2 O at 1.662, 1 O at 1.680", "bader_charge_e": 1.76}, {"element": "O", "neighbours_ang": "1 Be at 1.645, 2 Be at 1.662, 1 Be at 1.680", "bader_charge_e": -1.76}]}, "structure_r2SCAN": {"space_group": "Pnnm (58)", "cell_ang": [[2.745, 0.0, 0.0], [0.0, 4.458, 0.0], [0.0, 0.0, 60.085]], "atoms_ang": ["Be -0.001 -0.072 0.756", "O -0.001 2.705 0.766", "Be 1.371 2.157 1.525", "O 1.371 0.476 1.515", "Be 1.371 -0.072 3.066", "O 1.371 2.705 3.075", "Be -0.001 2.157 3.835", "O -0.001 0.476 3.825", "Be -0.001 -0.072 5.376", "O -0.001 2.705 5.385", "Be 1.371 2.156 6.144", "O 1.371 0.476 6.134", "Be 1.371 -0.072 7.685", "O 1.371 2.705 7.696", "Be -0.001 2.156 8.454", "O -0.001 0.476 8.443", "Be -0.001 -0.070 9.996", "O -0.001 2.705 10.007", "Be 1.371 2.154 10.760", "O 1.371 0.476 10.750", "Be 1.371 -0.076 12.313", "O 1.371 2.713 12.321", "Be -0.001 2.160 13.041", "O -0.001 0.476 13.031", "O -0.001 2.301 14.672", "Be -0.001 0.617 14.662", "O 1.371 0.064 15.383", "Be 1.371 2.853 15.391", "O 1.371 2.301 16.953", "Be 1.371 0.623 16.944", "O -0.001 0.072 17.697", "Be -0.001 2.848 17.708", "O -0.001 2.301 19.260", "Be -0.001 0.621 19.250", "O 1.371 0.072 20.008", "Be 1.371 2.849 20.018", "O 1.371 2.301 21.569", "Be 1.371 0.621 21.559", "O -0.001 0.072 22.318", "Be -0.001 2.850 22.328", "O -0.001 2.301 23.879", "Be -0.001 0.621 23.869", "O 1.371 0.072 24.628", "Be 1.371 2.850 24.638", "O 1.371 2.301 26.188", "Be 1.371 0.621 26.179", "O -0.001 0.072 26.938", "Be -0.001 2.850 26.948", "O -0.001 2.301 28.498", "Be -0.001 0.620 28.489", "O 1.371 0.072 29.248", "Be 1.371 2.850 29.257", "O 1.371 2.301 30.808", "Be 1.371 0.620 30.799", "O -0.001 0.072 31.558", "Be -0.001 2.850 31.567", "O -0.001 2.301 33.118", "Be -0.001 0.621 33.108", "O 1.371 0.072 33.867", "Be 1.371 2.850 33.877", "O 1.371 2.301 35.428", "Be 1.371 0.621 35.418", "O -0.001 0.072 36.177", "Be -0.001 2.850 36.187", "O -0.001 2.301 37.738", "Be -0.001 0.620 37.728", "O 1.371 0.072 38.486", "Be 1.371 2.850 38.496", "O 1.371 2.302 40.049", "Be 1.371 0.619 40.038", "O -0.001 0.072 40.793", "Be -0.001 2.853 40.802", "O -0.001 2.293 42.363", "Be -0.001 0.624 42.355", "O 1.371 0.072 43.074", "Be 1.371 2.846 43.084", "Be 1.371 -0.069 44.705", "O 1.371 2.705 44.715", "Be -0.001 2.153 45.433", "O -0.001 0.484 45.425", "Be -0.001 -0.075 46.986", "O -0.001 2.705 46.996", "Be 1.371 2.159 47.750", "O 1.371 0.476 47.739", "Be 1.371 -0.073 49.292", "O 1.371 2.705 49.303", "Be -0.001 2.157 50.061", "O -0.001 0.476 50.051", "Be -0.001 -0.073 51.602", "O -0.001 2.705 51.612", "Be 1.371 2.157 52.371", "O 1.371 0.476 52.361", "Be 1.371 -0.072 53.912", "O 1.371 2.705 53.921", "Be -0.001 2.157 54.680", "O -0.001 0.476 54.671", "Be -0.001 -0.072 56.221", "O -0.001 2.705 56.231", "Be 1.371 2.157 56.990", "O 1.371 0.476 56.981", "Be 1.371 -0.072 58.531", "O 1.371 2.705 58.541", "Be -0.001 2.157 59.300", "O -0.001 0.476 59.290"]}, "run_times": ["r²SCAN relaxation of the perfect crystal, in the DFT code (4 atoms): 10 s on 8 vCPUs (AMD EPYC).", "a search of a boundary's structures on the learned potential PET-MAD (104 atoms): 122 s on 16 vCPUs (AMD EPYC).", "r²SCAN relaxation of a fault, with single points of it and of the perfect crystal, in the DFT code (104 atoms): 1,794 s on 16 vCPUs (Intel Xeon).", "r²SCAN relaxation of a fault under its strain or carriers, with single points of it and of the perfect crystal, in the DFT code (104 atoms): 1,647 s on 16 vCPUs (Intel Xeon).", "HSE06 single points on r²SCAN's structures, in the DFT code (104 atoms): 967 s on 32 vCPUs (Intel Xeon).", "PBEsol search for the perfect crystal's volume, in the DFT code (4 atoms): 4 s on 8 vCPUs (AMD EPYC).", "PBEsol single points on r²SCAN's structures, in the DFT code, 2 runs (104 atoms): 119 to 143 s each on 16 vCPUs (AMD EPYC, Intel Xeon).", "LDA search for the perfect crystal's volume, in the DFT code (4 atoms): 4 s on 8 vCPUs (AMD EPYC).", "LDA single points on r²SCAN's structures, in the DFT code, 2 runs (104 atoms): 78 to 200 s each on 16 vCPUs (Intel Xeon).", "TASK single points on r²SCAN's structures, in the DFT code, 2 runs (104 atoms): 189 to 232 s each on 16 vCPUs (Intel Xeon)."]}